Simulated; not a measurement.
{"formula": "Ca2ZrO4", "space_group": "Pbam", "property": "point defect", "of": {"defect": "interstitial O"}, "method": {"name": "HSE06 supercell at one k-point, with the atoms held where r²SCAN left them after a search in PBEsol, and corrected for its size", "program": "VASP 6.6.1, with our DFT code for the band gap and the permittivities, and pydefect 0.10.1 for the correction", "known_error": "This sort of defect wasn't checked systematically, but donors' levels deeper than 0.1 eV were 0.3 eV from measured ones on average, and anion vacancies' 0.5 eV."}, "notes": ["Charges from +2 to −2 were calculated, in a supercell of 84 atoms whose images lie 11.4 Å apart. There, at one mean-value k-point, away from Γ, VASP relaxed 20 defect structures with PBEsol, and then, with r²SCAN, the best at each charge that the defect held. A relaxation stops, often at its first step in the second functional, once it is predicted to gain under 4 meV more in the first or 8 meV in the second, and that gain is counted. One that runs out of steps may have up to 50 meV left. The size correction (after Kumagai and Oba) uses a static permittivity of 13 to 25 by axis.", "Only its likeliest places were calculated, so a lower one may have been missed.", "The remaining notes are on the crystal's structure and ground state.", "The gap in r²SCAN is typically 20 to 30% too narrow, by our tests."], "caution": "Some of these results are doubtful; see the notes after them.", "structure": {"cell": {"a": 5.716, "b": 9.854, "c": 3.289}, "sites": [["Ca", "4g", 0.0667, 0.3197, 0], ["Zr", "2b", 0, 0, 0.5], ["O", "4g", 0.2293, 0.0439, 0], ["O", "4h", 0.1389, 0.8055, 0.5]], "relaxed_in": "r²SCAN", "starting_structure": "a calculated one from the Open Quantum Materials Database"}, "values": {"stable_charges": null, "transition_levels": null}, "ground_state": {"method": "r²SCAN", "program": "our DFT code", "energy_above_hull_meV_per_atom": 0, "magnetic_order": "none"}, "notes_on_the_results": {"notes": ["VASP then ran HSE06 on five of the defect's structures and on the perfect cell, with the atoms held. Those are the states that were stable in r²SCAN or might become so, and the hybrid hasn't tested any other charge. The valence-band top is the perfect cell's highest level, moved by r²SCAN's step from its k-point to the true top, and the gap of 5.5 eV is HSE06's by our DFT code.", "Its levels in HSE06 aren't settled, since not every run finished soundly.", "Counting from the valence-band top, the study from r²SCAN's energies, in the same gap, has (+2/+1) at 0.19 eV; (+1/0) at 1.03 eV; (0/−1) at 2.22 eV; (−1/−2) at 2.26 eV. Not all of that study's levels are settled.", "These further numbers aren't settled. By HSE06's own states, at +1, 0, −1 and −2, (+1/0) lies 0.96 eV above the valence-band top, and (0/−2) lies 2.35 eV above the valence-band top.", "The remaining notes are on the crystal's structure and ground state.", "Learned potentials relaxed some other structures of this formula and put them higher, and DFT didn't calculate them, so one may still be lower."]}, "run_times": {"this_property": ["Our DFT code, r²SCAN single point (14 atoms, 60 k-points): 12 s on 4 vCPUs (Intel Xeon Platinum 8259CL).", "Our DFT code, HSE06 single point with band energies (14 atoms, 30 k-points, bands at 1 k-point): 30 s on 16 vCPUs (AMD EPYC).", "Our DFT code, r²SCAN single point with band energies (14 atoms, 135 k-points, bands at 4 k-points): 13 s on 4 vCPUs (Intel Xeon 6975P-C).", "Our DFT code, r²SCAN DFPT Γ-point phonons, permittivity and Born charges with their ground state (14 atoms, 60 k-points, further k-points of its own for the field's response): 68 s on 4 vCPUs (Intel Xeon 6975P-C).", "pydefect, finite-size charge corrections, 20 runs: 2 to 3 s each on 4 vCPUs, summing to 45 s.", "Its runs, timed or not, include those on the perfect crystal, and the semilocal search for the defect's structures."]}}